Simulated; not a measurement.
{"fragment": "Mo(N(CH3)2)4", "formula": "MoC8H24N4", "covered_by": "Si*, 20 in the cell, or 11.4 a nm²", "face": "Mo(110)", "about": "Part of a network of reactions for the thermal atomic layer deposition of Mo on itself. The slab was cut from the crystal at rev-vdW-DF2's lattice (a = 3.149 Å), and is 6.7 Å thick, with its lowest 50% of atoms held. In rev-vdW-DF2's tests of this slab with Cl, CO and an adatom, a finer k-mesh than the energies' moved an energy of adsorption by up to 0.03 eV (1.5%), a wider cell (where the site was the same) by 0.02 eV (0.8%), and more held layers by 0.02 eV (0.9%), where the percentages are of those energies' mean size. ", "method": "Plane-wave PAW DFT in our DFT code. rev-vdW-DF2 made the structures and vibrations, from starts that learned potentials proposed, and r²SCAN+rVV10, optB88-vdW and RPBE are single points on those structures. optB88-vdW is close kin to rev-vdW-DF2, so their agreement shows little. RPBE has no dispersion, so it binds large fragments too weakly, to the slab and to each other. A star marks what is adsorbed. Energies are electronic, with no zero-point energy unless they say so. PET-MAD ran with D3 dispersion. The slab is Mo100, with its lowest 50 atoms held, in a cell of 1.75 nm² by 30 Å, with a dipole correction. Its k-mesh is 2×2 shifted for structures and 3×3 for energies, which are extrapolated from a Gaussian smearing of 0.2 eV. Each energy had a search for lower electronic states. rev-vdW-DF2's also tested for a magnet, and the other methods have spin only where it found one. In a bond or a structure the slab's atoms are marked (s) and the layer's (l), and z is from the slab's highest atom under the layer alone. Atoms count as bonded within 1.22 times the sum of their covalent radii plus 0.1 Å, and hollows of different stacking aren't told apart. Wavenumbers are with the slab held still, so by the reduced mass the stretch of a bond to one of its atoms is too low, by up to about half where that atom is much the lighter. The layer is held still too, so the stretch of a heavy atom's bond to one of its light atoms can be several times too low. The layer serves as the surface. Its atoms stay near their places in the lowest arrangement found in which all touch the slab, and none of the slab's moves by over about 1.8 Å. Each energy is taken against that layer alone. Whatever the equation names is added to the whole layer. Whether such a layer would form, or last at a process's temperature, isn't tested here.", "the_layer_alone_in_rev-vdW-DF2": {"copies_by_their_bonds": {"Si to 3 Mo": 12, "Si to 4 Mo": 8}, "contacts_of_bonding_length_between_copies": {"Si–Si": 28}}, "known_errors": ["Against 9 binding energies of H, O and small molecules on Ru, Rh and Ir, derived from measurements, the mean absolute error was 0.33 eV (29% of the mean size) in rev-vdW-DF2, 0.49 (43%) in r²SCAN+rVV10, 0.33 (29%) in optB88-vdW and 0.29 (25%) in RPBE. In rev-vdW-DF2, all of them were too strong. RPBE's error is mostly that of NH₃ and two alkanes, which it binds too weakly or not at all. In rev-vdW-DF2, 7 differences between them of over 0.2 eV (0.61 on average) were 25% off, and 100% had the right sign. So rev-vdW-DF2 missed our pass mark (0.2 eV and 25%, with differences under 50% off and 85% right in sign). Trends between faces are barely tested. No measured case had a halogen, a precursor or a large ligand, or was on Mo or a compound.", "In all 26 whole reactions that were checked against tabulated enthalpies (of metal halides, carbonyls and RuO₄), all four methods put the way from the gaseous precursor to the film too far uphill, by a mean 1.6 to 1.9 eV a molecule (47% to 57% of the mean size). Their spread doesn't show this error, and how it's shared among the steps is unknown.", "That check is of clean faces. Among spectators only two values were checked, water's binding among O on Ru and CO's barrier to burning among O on Rh (with 0.44 of a layer, against the measured 0.5), and the mean absolute error was 0.18 eV (20% of the mean size) in rev-vdW-DF2, 0.33 (37%) in r²SCAN+rVV10, 0.18 (21%) in optB88-vdW and 0.27 (30%) in RPBE. These are too few for a pass.", "A lower arrangement may exist. A fragment that is no step's reactant has seldom had such a start.", "Of 161 random states and tops on covered faces, a search twice as long from another seed found one lower by over 0.1 eV for 29 (18%), by 1.12 eV at most, and only a higher one for 25. It found one for 1 of the 2 that had none.", "In 14 random cases with no spin in the narrower cells, VASP's r²SCAN+rVV10 gave the saddles' heights over their two ends within 0.008 eV of this program's on average (1.0% of their mean size), and 0.04 eV at worst."], "search": "The learned potential PET-MAD relaxed 112 starts, and then 96 changes to the lowest. The starts brought the free molecule down onto the layer, so a lower form may lie behind a barrier. Another learned potential relaxed the lowest again, with more starts. DFT relaxed 4 of the proposed structures.", "reaction": "Mo(N(CH3)2)4(g) → Mo(N(CH3)2)4*", "its_energy_eV": {"covered": {"rev-vdW-DF2": -1.5, "r²SCAN+rVV10": -1.72, "optB88-vdW": -1.65, "RPBE": -0.27, "range": "1.45 eV, 113% of their mean size (0.22 eV without RPBE)", "signs": "agree"}, "clean": {"rev-vdW-DF2": -4.01, "r²SCAN+rVV10": -4.4, "optB88-vdW": -3.98, "RPBE": -0.48}}, "rise_from_the_clean_face_eV": {"rev-vdW-DF2": 2.51, "r²SCAN+rVV10": 2.68, "optB88-vdW": 2.33, "RPBE": 0.21, "range": "2.47 eV, 128% of their mean size (0.35 eV without RPBE)", "signs": "agree"}, "in_rev-vdW-DF2": {"bonded": "no bond to the slab", "bonded_on_the_clean_face": "Mo to 4 Mo; N to 1 Mo (×3)", "bonds_to_the_slab_Å": "none, and the nearest contact is 2.71 Å", "own_bonds_Å": {"Mo1–N6": 1.93, "C2–N6": 1.46, "N6–C7": 1.46, "Mo1–N15": 1.95, "C11–N15": 1.46, "N15–C16": 1.46, "Mo1–N24": 1.93, "C20–N24": 1.46, "N24–C25": 1.46, "Mo1–N33": 1.92, "C29–N33": 1.46, "N33–C34": 1.46}, "bader_charge_e": 0.54, "bader_charges_e": {"Mo1": 1.96, "C2": 0.3, "N6": -1.07, "C7": 0.32, "C11": 0.33, "N15": -1.07, "C16": 0.33, "C20": 0.3, "N24": -1.07, "C25": 0.31, "C29": 0.31, "N33": -1.06, "C34": 0.32}, "work_function_eV": {"the_layer_alone": 5.12, "with_it": 3.44}, "moment_of_the_cell_μB": 0.73, "wavenumbers_cm-1": "29 36 43 54 56 61 75 78 87 90 92 98 103 125 133 162 167 182 188 201 209 212 214 219 237 239 265 269 270 293 326 336 338 351 356 544 563 566 579 923 923 932 939 1018 1018 1019 1028 1041 1044 1048 1058 1086 1093 1101 1109 1119 1126 1131 1142 1226 1229 1229 1231 1376 1379 1382 1385 1399 1401 1402 1404 1408 1409 1419 1420 1423 1427 1429 1430 1434 1438 1439 1442 1445 1449 1450 1456 2870 2875 2878 2882 2885 2887 2889 2889 2915 2922 2923 2926 2934 2936 2937 2937 2997 3000 3009 3012 3014 3015 3016 3021", "structure_Å": "Mo1 0.00 0.00 6.41; C2 -2.30 -0.29 4.50; H3 -1.95 0.72 4.24; H4 -3.39 -0.24 4.71; H5 -2.16 -0.94 3.62; N6 -1.59 -0.80 5.66; C7 -1.98 -2.17 6.00; H8 -1.43 -2.53 6.87; H9 -3.06 -2.21 6.22; H10 -1.79 -2.85 5.15; C11 1.15 -0.31 9.16; H12 1.18 0.61 9.77; H13 2.05 -0.36 8.55; H14 1.16 -1.17 9.86; N15 -0.04 -0.37 8.32; C16 -1.27 -0.32 9.10; H17 -2.15 -0.37 8.44; H18 -1.34 0.60 9.71; H19 -1.32 -1.18 9.80; C20 2.41 -0.31 4.63; H21 2.09 0.70 4.35; H22 3.48 -0.28 4.90; H23 2.30 -0.96 3.74; N24 1.62 -0.81 5.75; C25 1.97 -2.19 6.10; H26 3.03 -2.25 6.39; H27 1.81 -2.87 5.24; H28 1.36 -2.54 6.94; C29 -1.23 2.69 6.03; H30 -2.12 2.06 6.12; H31 -1.30 3.25 5.08; H32 -1.24 3.43 6.86; N33 -0.01 1.89 6.06; C34 1.20 2.72 6.04; H35 1.27 3.27 5.09; H36 1.18 3.45 6.87; H37 2.10 2.10 6.14"}, "notes": ["Mo(N(CH3)2)4* is bound differently on the clean face (Mo to 4 Mo; N to 1 Mo (×3)), so the two faces' values are of unlike states."], "doubts": ["Some of these results are doubtful; see the notes after them."], "notes_on_the_results": {"doubts": ["Mo(N(CH3)2)4* has no bond to the surface, but a Bader charge of +0.54 e in rev-vdW-DF2. The energy of such a transfer of charge depends on the cell's area, and these functionals tend to overstate it.", "In rev-vdW-DF2 1 of 4 starts of Mo(N(CH3)2)4* on the clean face didn't stay as they were. The lowest of those became Mo(N(CH3)2)3* + N(CH3)2*, 0.15 eV above the given state, which may be short-lived."]}, "run_times": ["a search for a fragment's layers with the learned potential PET-MAD (137 atoms): 3,176 s on 16 vCPUs (AMD EPYC).", "anneals by molecular dynamics, and relaxations with a learned potential, and not DFT (120 atoms): 84 s on one shared H100.", "relaxations with a learned potential, and not DFT, 2 runs (120 to 157 atoms): 1 to 31 s each on one shared H100.", "rev-vdW-DF2 relaxation of a slab in our DFT code, 8 runs (120 to 157 atoms): 150 to 3,677 s each on 16 vCPUs (AMD EPYC, Intel Xeon).", "rev-vdW-DF2 single point on a slab in our DFT code, with a search for lower electronic states, 2 runs (120 atoms): 283 to 469 s each on 16 vCPUs (AMD EPYC, Intel Xeon).", "a search for a fragment's poses with the learned potential PET-MAD (157 atoms): 2,136 s on 16 vCPUs (AMD EPYC).", "a run of our DFT code that needed more memory (120 atoms): 296 s on 16 vCPUs (Intel Xeon).", "rev-vdW-DF2 single point on a slab in our DFT code, with a search for lower electronic states, 2 runs (120 to 157 atoms): 638 s each on 32 vCPUs (Intel Xeon).", "r²SCAN+rVV10 single point on a slab in our DFT code, with a search for lower electronic states (120 atoms): 301 s on 16 vCPUs (AMD EPYC).", "optB88-vdW single point on a slab in our DFT code, with a search for lower electronic states (120 atoms): 123 s on 16 vCPUs (AMD EPYC).", "RPBE single point on a slab in our DFT code, with a search for lower electronic states (120 atoms): 168 s on 16 vCPUs (AMD EPYC).", "rev-vdW-DF2 force constants of an adsorbate by finite differences in our DFT code, 7 runs (157 atoms): 3,799 to 10,297 s each on 16 vCPUs (AMD EPYC, Intel Xeon).", "r²SCAN+rVV10 single point on a slab in our DFT code, with a search for lower electronic states (157 atoms): 732 s on 32 vCPUs (Intel Xeon).", "optB88-vdW single point on a slab in our DFT code, with a search for lower electronic states (157 atoms): 539 s on 32 vCPUs (Intel Xeon).", "RPBE single point on a slab in our DFT code, with a search for lower electronic states (157 atoms): 349 s on 32 vCPUs (AMD EPYC)."]}